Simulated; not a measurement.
{"formula": "Ba2ZnIn2", "space_group": "C2/m", "property": "electric field gradients and quadrupole couplings", "method": {"name": "r²SCAN", "program": "dft", "known_error": "In our tests on 74 crystals, 83 quadrupole couplings of various elements lay typically 10% from the measured ones, and within 25% four times in five, though small ones can be far off."}, "notes": ["The gradients are for atoms at rest. Vzz is the tensor's principal value of largest size. A coupling is the size of eQVzz/h, for the isotope's tabulated quadrupole moment Q (Stone, IAEA, INDC(NDS)-0833, 2021). A site's number counts its element's sites in the structure's order.", "Spin–orbit coupling is left out, which can move the gradients at and beside In. In our tests it moved some heavy elements' by next to nothing, and Bi's in Bi₂Se₃ by over half."], "caution": "Some of these results are doubtful; see the notes after them.", "values": {"sites": {"Ba1": {"Vzz_1e21_V_per_m2": 3.59, "asymmetry": 0.38, "isotope": "137Ba", "quadrupole_coupling_size_MHz": 20.5, "highest_NQR_line_MHz": 10.5}, "Ba2": {"Vzz_1e21_V_per_m2": 7.25, "asymmetry": 0.16, "isotope": "137Ba", "quadrupole_coupling_size_MHz": 41.4, "highest_NQR_line_MHz": 20.8}, "Zn": {"Vzz_1e21_V_per_m2": 1.68, "asymmetry": 0.3, "isotope": "67Zn", "quadrupole_coupling_size_MHz": 4.95, "highest_NQR_line_MHz": 1.46}, "In1": {"Vzz_1e21_V_per_m2": 1.66, "asymmetry": 0.67, "Vzz_axis": "at 78° to its shortest bond (to Zn)", "isotope": "115In", "quadrupole_coupling_size_MHz": 30.9, "highest_NQR_line_MHz": 4.97}, "In2": {"Vzz_1e21_V_per_m2": 7.32, "asymmetry": 0.38, "Vzz_axis": "along a", "isotope": "115In", "quadrupole_coupling_size_MHz": 137, "highest_NQR_line_MHz": 22.5}}}, "structure": {"cell": {"a": 11.926, "b": 5.219, "c": 12.247, "beta": 116.93}, "sites": [["Ba", "4i", 0.0883, 0, 0.3834], ["Ba", "4i", 0.3177, 0, 0.8361], ["Zn", "4i", 0.3671, 0, 0.1452], ["In", "4i", 0.0918, 0, 0.9459], ["In", "4i", 0.387, 0, 0.3842]], "relaxed_in": "r²SCAN", "starting_structure": "a calculated one from the Alexandria database"}, "ground_state": {"method": "r²SCAN", "program": "dft", "energy_above_hull_meV_per_atom": 57, "magnetic_order": "none"}, "notes_on_the_results": {"notes": ["By Löwdin's projections, In1's p orbital along the axis of Vzz holds 0.79 electrons, and the two across it 0.84 each on average; In2's p orbital along the axis of Vzz holds 0.76 electrons, and the two across it 0.83 each on average. These counts move charge from anions to cations, so they compare only between sites with like neighbours, and to about 0.03 electron. In our tests an imbalance of under 0.2 electron followed the gradient poorly.", "At Ba1, Ba2 and Zn, a coarser mesh of k-points may change the gradient by up to a quarter, or by 0.04 × 10²¹ V/m² where it is small."]}, "run_times": {"this_property": ["r²SCAN single point with electric field gradients, 2 runs (10 atoms): 37 s (576 k-points) and 41 s (1,200 k-points) on 16 vCPUs (AMD EPYC).", "r²SCAN single point (10 atoms, 288 k-points): 19 s on 16 vCPUs (AMD EPYC).", "Together these used 26 vCPU-minutes."]}}